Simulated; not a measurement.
{"formula": "BeP2N4", "space_group": "R-3", "property": "refractive index and optical absorption", "method": {"name": "r²SCAN by independent particles, moved to HSE06's gap, without excitons, local fields, phonons or spin–orbit coupling", "program": "dft", "known_error": "In our tests on 54 crystals with direct gaps over 1.2 eV, it missed the refractive index measured below the gap by 3% on average, while Abbe numbers were about a quarter too high, and absorption near the edge was often only half the measured."}, "notes": ["Coordinates of k are in the reciprocal axes of the conventional cell.", "The remaining notes are on the crystal's structure and ground state.", "The gap in r²SCAN is typically 20 to 30% too narrow, by our tests."], "structure": {"cell": {"a": 12.703, "c": 8.348}, "sites": [["Be", "18f", 0.018, 0.2116, 0.2498], ["P", "18f", 0.0133, 0.2094, 0.9172], ["P", "18f", 0.0184, 0.2127, 0.5828], ["N", "18f", 0.0009, 0.6631, 0.7507], ["N", "18f", 0.0803, 0.2042, 0.7515], ["N", "18f", 0.0893, 0.2114, 0.0748], ["N", "18f", 0.0943, 0.2125, 0.4253]], "relaxed_in": "r²SCAN", "starting_structure": "a calculated one from the Materials Project"}, "values": {"refractive_index_at_long_wavelengths": 2.01, "electronic_permittivity": 4.04, "refractive_index_at_589_nm": 2.04, "refractive_index_at_589_nm_by_polarisation": {"across c": 2.03, "along c": 2.05}, "birefringence_at_long_wavelengths": 0.014, "birefringence_at_589_nm": 0.014, "abbe_number": 54, "onset_of_direct_absorption_at_1_per_μm_eV": 6.28, "onset_above_band_gap_eV": 0.69, "onset_of_direct_absorption_at_10_per_μm_eV": 6.8, "direct_absorption_at_589_nm_per_μm": 0, "efficiency_of_an_ideal_solar_cell_0.5_μm_thick_by_direct_absorption_percent": 0.0}, "ground_state": {"method": "r²SCAN", "program": "dft", "energy_above_hull_meV_per_atom": 0, "magnetic_order": "none"}, "notes_on_the_results": {"notes": ["Every transition is moved up by 0.88 eV, which makes the least direct gap 5.88 eV, as in HSE06. The band gap in HSE06 is 5.59 eV, and without phonons nothing is absorbed between the two.", "The transition across r²SCAN's least direct gap, at a point near k = (0, 0, 0.11), is forbidden or nearly so: its Kane energy 2|p|²/m is under 0.01 eV. The first transition at that point whose mean Kane energy is 1 eV or more lies 1.63 eV higher.", "Direct absorption that is under 1 per μm, but can still matter in a thick piece, begins at the least direct gap of 5.88 eV.", "Some polarisation reaches 1 per μm at 6.25 eV, and at 6.38 eV all of them do, a spread of 0.13 eV. By axis, it is first reached at 6.25 eV across c and 6.38 eV along c.", "Up to 13 eV, the mean ε₂, smoothed, has a peak of 6.5 at 10.5 eV.", "The onsets share the error of HSE06's gap. In our tests on crystals other than halides to which it gave 4 to 6 eV, HSE06 missed 14 measured band gaps by 0.4 eV on average, nearly always too narrow, and 28 edges of absorption by as much, either way."]}, "run_times": {"this_property": ["HSE06 single point with band energies (42 atoms, 3×3×3 k-mesh, bands at 4 k-points): 37 s on 16 vCPUs (AMD EPYC).", "r²SCAN single point with independent-particle optics, 2 runs (42 atoms, 54 k-points): 12 s (1 k-point for the optics, 67 empty bands) and 4.5 min (98 empty bands) on 16 vCPUs (AMD EPYC).", "Together these used 85 vCPU-minutes."]}}